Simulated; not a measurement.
{"formula": "CsAuBr3", "space_group": "I4/mmm", "property": "an insulator's quasiparticle gap, as photoemission measures it", "method": {"name": "G₀W₀, starting from the crystal as relaxed in r²SCAN+rVV10", "program": "dft", "settings": {"start": "PBE"}, "as_run": ["G₀W₀ from PBE, by the DFT code, on the structure that r²SCAN+rVV10 relaxed in the DFT code, with the screening's full dependence on frequency and without spin–orbit coupling or phonons."], "by_quantity": ["band gap, least direct gap: G₀W₀ from PBE"], "in_general": "One step of many-body perturbation theory corrects a starting functional's band edges for screened exchange and correlation. Excitons, phonons and spin–orbit coupling, which usually lower absorption edges, are left out. Started from r²SCAN it averaged 0.1 eV above 24 simple solids' measured gaps, and started from HSE06 0.3, scattering by 0.2. From r²SCAN, shallow filled d levels left gaps too narrow, by 1.4 eV in CuCl and 0.5 in ZnO, probably partly because our basis is incomplete. The DFT code calculates the quasiparticle levels. Our own scripts extrapolate them in plane waves and k-points, interpolate the corrections onto the crystal's denser bands, and for heavy atoms may estimate spin–orbit coupling from its effect in r²SCAN.", "caveats": ["One step of GW depends on its start. From PBE it usually leaves gaps too narrow, most with shallow filled d levels, or where it more than doubles PBE's gap."]}, "notes": ["G₀W₀ from PBE, by the DFT code, on the structure that r²SCAN+rVV10 relaxed in the DFT code, with the screening's full dependence on frequency and without spin–orbit coupling or phonons."], "caution": "Some of these results are doubtful; see the notes after them.", "values": {"band_gap_by_G₀W₀_from_PBE_in_eV": 0.71, "least_direct_gap_by_G₀W₀_from_PBE_in_eV": 0.76, "excess_of_the_least_direct_gap_over_the_band_gap_by_G₀W₀_from_PBE_in_eV": 0.05}, "structure": {"cell": {"a": 7.677, "c": 11.26}, "sites": [["Cs", "4d", 0, 0.5, 0.25], ["Au", "2a", 0, 0, 0], ["Au", "2b", 0, 0, 0.5], ["Br", "4e", 0, 0, 0.2174], ["Br", "8h", 0.2704, 0.2704, 0]], "relaxed_in": "r²SCAN+rVV10", "starting_structure": "a calculated one from the Materials Project"}, "notes_on_the_results": {"notes": ["Band gap by G₀W₀: 0.71 eV, indirect, from a point near k = (0.4, 0, 0) to a point near k = (0.5, 0, 0.21). At their nearest, the two edges' k-points lie 0.14 Å⁻¹ apart. The least direct gap is 0.76 eV, at a point near k = (0.45, 0, 0.1). Here k is in the reciprocal axes of the conventional cell.", "In PBE, G₀W₀'s two edge states lie 0.39 eV apart. With bare exact exchange in place of PBE's exchange and correlation they would lie 3.7 eV apart, so screening takes back 3.0 eV. The quasiparticles' weights Z are 0.69 at the top and 0.69 at the bottom.", "Convergence: 128 k-points, with the screening and the empty bands cut off at 100 eV, give an unconverged 0.80 eV. Extrapolating the mesh, from 64 and 128 points, changes that by +0.05 eV. Extrapolating the basis, by runs with harder PAW files and cutoffs of up to 260 eV on a coarser mesh, and by a remainder that is fitted to higher cutoffs in small cells, changes it by −0.14 eV. An edge lies between the mesh's points, where the correction is interpolated. The numerical error is about ±0.18 eV, mostly from carrying the basis's effect from the coarser mesh to the edge states."], "on_the_method": {"caveats": ["An edge lies between the mesh's points, where the correction is interpolated. The numerical error is about ±0.18 eV, mostly from carrying the basis's effect from the coarser mesh to the edge states."], "uncertainty_of_the_calculation": {"band gap": "0.18 eV"}}}, "run_times": {"this_calculation": ["G₀W₀@PBE quasiparticle energies with their ground state, 4 runs (10 atoms): from 28 s (1 k-point, 803 bands, 100 eV screening cutoff) to 2.8 min (16 k-points, 803 bands, 100 eV screening cutoff) on 4 vCPUs (AMD EPYC), summing to 6.2 min.", "G₀W₀@PBE quasiparticle energies with their ground state, 3 runs (10 atoms): from 83 s (3×3×3 k-mesh, 803 bands, 100 eV screening cutoff) to 12 min (4×4×4 k-mesh, 803 bands, 100 eV screening cutoff) on 16 vCPUs, summing to 18 min.", "G₀W₀@PBE quasiparticle energies with their ground state (10 atoms, 128 k-points, 803 bands, 100 eV screening cutoff): 27 min on 60 vCPUs (AMD EPYC).", "r²SCAN+rVV10 single point with band energies, 2 runs (10 atoms, 75 k-points): 7 s (bands at 11 k-points) and 9 s (bands at 13 k-points) on 4 vCPUs (AMD EPYC).", "r²SCAN single point, 2 runs (10 atoms): 5 s (3×3×3 k-mesh) and 8 s (5×5×5 k-mesh) on 4 vCPUs (AMD EPYC).", "r²SCAN single point with band energies, 5 runs (10 atoms, 75 k-points): from 7 s (bands at 11 k-points) to 13 s (bands at 60 k-points) on 4 vCPUs (AMD EPYC), summing to 48 s.", "r²SCAN+SOC single point with band energies (10 atoms, 75 k-points, with a search for the band edges over many further k-points): 32 s on 16 vCPUs (AMD EPYC).", "Together these used 33 vCPU-hours."]}}